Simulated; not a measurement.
{"formula": "ZnV2O4", "space_group": "Cm", "property": "spontaneous polarisation and its reversal", "method": {"name": "r²SCAN+U (U = 1 eV on V), by the Berry phase along a path from a relaxed non-polar structure, at 0 K", "program": "The DFT code, with our own scripts for that structure, the path, the branch and the barrier", "known_error": "The error of these figures isn't known, since our tests against measurement counted no such run."}, "notes": ["Of five far references that were found, DFT was given only the one that a learned potential, PET-OMat, chose after relaxing each itself. No value here is the potential's.", "References were sought only in the cell of the crystal's magnetic order. An antipolar order that needs a larger cell wasn't tried, and could lie far lower, even below the crystal.", "The search can miss a real ferroelectric, as in our tests it did NaNO₂, which reverses by turning its groups.", "The remaining notes are on the crystal's structure and ground state.", "In our tests on oxides, the gap in r²SCAN with a U missed measured ones by 0.5 eV on average, and was about as often too wide as too narrow.", "r²SCAN+U can choose the wrong magnetic order, or give one to a crystal that really has none.", "With a U, an order of the d orbitals can distort a crystal far more than it really does."], "caution": "Some of these results are doubtful; see the notes after them.", "values": {"spontaneous_polarisation_μC_per_cm2": null, "switching_barrier_upper_bound_meV_per_atom": null, "polar_well_depth_upper_bound_meV_per_atom": null, "ideal_switching_field_upper_bound_MV_per_cm": null}, "structure": {"cell": {"a": 10.318, "b": 5.943, "c": 5.945, "beta": 124.68}, "sites": [["Zn", "2a", 0, 0, 0], ["Zn", "2a", 0.3756, 0, 0.1257], ["V", "2a", 0.376, 0, 0.6326], ["V", "2a", 0.7542, 0, 0.26], ["V", "4b", 0.1278, 0.2474, 0.6302], ["O", "2a", 0.13, 0, 0.8544], ["O", "2a", 0.1337, 0, 0.4024], ["O", "2a", 0.6232, 0, 0.8663], ["O", "2a", 0.6251, 0, 0.3994], ["O", "4b", 0.3646, 0.2336, 0.8563], ["O", "4b", 0.3857, 0.2376, 0.3961]], "relaxed_in": "r²SCAN+U (U = 1 eV on V)", "starting_structure": "a calculated one from the Materials Project"}, "ground_state": {"method": "r²SCAN+U", "program": "dft", "energy_above_hull_meV_per_atom": 73, "magnetic_order": "antiferromagnetic"}, "notes_on_the_results": {"notes": ["Those differ slightly, which adds to the error of any difference between the runs, and can by itself fail a check.", "This run failed a check, so its figures are only in these notes, as calculated, and aren't given as values. The route that was found is so long and so high that it says little of the crystal's own polarisation.", "The polarisation came out as 78.0 μC/cm², along [−0.08 0 −1]. The polarisation is the change from the reference, a non-polar structure halfway to the reversed crystal, on the one branch that the Berry phase follows over 10 points of a path from there to the crystal, which are interpolated and not relaxed. It is the charge that this route carries, and one that moves other atoms, or turns whole molecules, can give another size or the opposite sign.", "Relaxed with its symmetry held, the reference has space group P2/m, and came out 111 meV per atom above the crystal.", "With its own axes and origin, it has a = 5.066 Å, b = 2.961 Å, c = 5.183 Å and beta = 107.94°, with Zn at 1a (0, 0, 0), V at 1f (0, 0.5, 0.5), V at 1g (0.5, 0, 0.5), O at 2m (0.2264, 0, 0.7113) and O at 2n (0.2524, 0.5, 0.2635).", "From the reference to the crystal, the crystal's sites move along the polarisation by Zn1 +1.35, Zn2 +0.01, V1 −0.03, V2 +1.59, V3 0.00, O1 −0.04, O2 +0.08, O3 −0.13, O4 +0.07, O5 +0.02 and O6 −0.01 Å, measured from the mean of the O atoms. The largest shift in any direction is 1.82 Å, of Zn.", "Barrier to reversal: at most 218 meV per atom, at 51% of the way from the crystal to the reference. The points between the two are interpolated and not relaxed, so the hump may be far smaller or absent on a better path, and another route could be easier. Without the hump, the barrier would be the reference's own height.", "Ideal switching field: at most 122 MV/cm, from the path's steepest slope of the energy against the polarisation, with the whole crystal turning over at once. Real crystals switch at far lower fields, by moving the walls between domains, if they don't break down first.", "The path has a gap at every point that was calculated, and the reference's is 0.80 eV.", "The search found only far references, which take a large shear, or a shift of over 1.2 Å for some atom or 0.56 Å as a root mean square. A real crystal may well not switch by so long a route.", "With a U this crystal's electrons have several states, which weren't searched again in the reference. That could therefore lie lower, so its energy, the well's depth and the field aren't given as values. Where a reference slides back into the crystal, it is relaxed again from a symmetric filling of the orbitals, which can leave it tens of meV per atom too high.", "The remaining notes are on the crystal's structure and ground state.", "The crystal's structure is within 0.1 Å of space group R3m.", "The crystal's relaxation began in space group R3m with 14 atoms in the primitive cell, and didn't keep that symmetry.", "The crystal lies 73 meV per atom above another structure of this formula, one from the Materials Project in space group I4_1/a."]}, "run_times": {"this_property": ["The learned potential PET-OMat, screening of polarisation-switching paths (28 atoms, 5 paths): 27 s on 4 vCPUs (Intel Xeon).", "r²SCAN+U relaxation, 2 runs (28 atoms, spin-polarised): 18 s (64 k-points, 2 steps) and 26 s (32 k-points, 6 steps) on 16 vCPUs (AMD EPYC).", "r²SCAN+U single point (28 atoms, 147 k-points, spin-polarised): 38 s on 16 vCPUs (AMD EPYC).", "r²SCAN+U single point with band energies, 2 runs (28 atoms, 147 k-points, spin-polarised): 20 s (bands at 35 k-points) and 52 s (bands at 150 k-points) on 16 vCPUs (AMD EPYC).", "r²SCAN+U single point with Berry-phase polarisation, 7 runs (28 atoms, 5×5×5 k-mesh, spin-polarised): 3.0 to 4.9 min each on 16 vCPUs (AMD EPYC), summing to 29 min.", "r²SCAN+U single point with Berry-phase polarisation, 3 runs (28 atoms, 5×5×5 k-mesh, spin-polarised): 28 to 49 s each on 16 vCPUs (AMD EPYC), summing to 2.0 min.", "Together these used 8.9 vCPU-hours."]}}